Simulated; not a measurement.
{"formula": "CuAlTiS4", "space_group": "Imma", "property": "lattice thermal conductivity", "of": {"temperature_K": 600}, "method": {"name": "the phonons' Boltzmann equation with three-phonon, four-phonon and isotope scattering but none by electrons, and wave-like tunnelling between branches, on forces from r²SCAN", "program": "The DFT code, phono3py 4.13 and FourPhonon 1.3, with our own scripts for the force constants", "known_error": "In our tests near 300 K, some in PBEsol, crystals that were too anharmonic for this method or had imaginary modes came out at 0.3 to 4 times the measured value."}, "notes": ["The crystal is taken as perfectly ordered, and any mixing of its elements on one kind of site, as in a solid solution, would usually lower the conductivity, and greatly if their masses differ widely.", "In r²SCAN the crystal has no gap, or one of under 0.1 eV. Heat that electrons carry, which is most of a good metal's, is left out, and so is their scattering of phonons. In our test, InAs, InSb and black phosphorus, whose calculated gaps are under 0.1 eV, came within 13% of their measured conductivities. Cu, TiC and θ-TaN came within 15% of the lattice's part in published calculations that have that scattering, but W was 4 times as high. Al was about 2 to 3.5 times as high as published even without it. TiN, HfN, TaC and NbC, which were checked for their high values, were 4 to 9 times as high as published lattice parts.", "An element's sites are numbered in the order in which the structure lists them.", "The supercells' electrons are smeared by 0.2 eV, which weakens any anomaly that comes from the Fermi surface.", "Wavevectors q are in the reciprocal axes of the conventional cell.", "The remaining notes are on the crystal's structure and ground state.", "r²SCAN puts Cu's and Ag's filled d levels too high, so such a compound's gap is typically 0.6 to 1.1 eV too narrow, and can close."], "caution": "Some of these results are doubtful; see the notes after them.", "structure": {"cell": {"a": 6.977, "b": 7.048, "c": 10.061}, "sites": [["Cu", "4e", 0, 0.25, 0.622], ["Al", "4a", 0, 0, 0], ["Ti", "4c", 0.25, 0.25, 0.25], ["S", "8h", 0, 0.0093, 0.245], ["S", "8i", 0.2329, 0.25, 0.007]], "relaxed_in": "r²SCAN", "starting_structure": "a calculated one from the Alexandria database"}, "values": {"conductivity_W_per_m_K": null}, "ground_state": {"method": "r²SCAN", "program": "dft", "energy_above_hull_meV_per_atom": 10, "magnetic_order": "none"}, "notes_on_the_results": {"notes": ["The conductivity isn't settled, since at 600 K the calculated widths of its phonons are on average 9.7% of their frequencies, and we trust this perturbation theory only up to 8%. The fitted force constants give no imaginary phonon.", "The solution itself came to 2.33 W/(m K), as a mean over directions. That and the figures below may be far off, and count as no values. In our tests, crystals that were too anharmonic mostly came out at 0.4 to 0.9 times their measured conductivities, but CuI at 4 times. The force constants were fitted to the forces in 100 randomly displaced supercells, without the long-range forces of Born charges, which need a gap.", "By direction, the solution came to 2.68 W/(m K) along a, 2.26 along b and 2.05 along c.", "The heat capacity is 2.27 MJ/(m³ K). In displacements as large as classical thermal motion's, the cubic forces are 28% of the harmonic ones. The strongest bonds set that figure, which says little of a loosely held atom. Over all the modes, most of which carry little heat, the phonons' widths are on average 9.7% of their frequencies. Four-phonon collisions make 18% of the scattering of those that carry the heat.", "Half of the heat is carried by phonons below 47 cm⁻¹, and nine tenths below 145, in a spectrum that reaches 429. Half is carried by free paths of over 35 nm, in modes that hold 0.27% of the heat capacity. Half is carried by phonons that are faster than 3.4 km/s, and half by those that live longer than 8.5 ps. These medians follow whichever modes still carry the heat, so more scattering can raise them.", "By frequency, 40% of the heat is carried below 40 cm⁻¹, and from there, in steps of 20 cm⁻¹, the shares are 26, 16, 5, 1, 1, 3, 3 and 1%, with 4% above 200. By branch, counted from the lowest at each wavevector, the first 6 carry 25, 42, 19, 1, 1 and 0%, and the other 36 together 13%.", "These are the 8 modes with the largest shares of the heat on this mesh of 630 wavevectors, each with its number of equivalent wavevectors, its frequency, speed and lifetime, and their joint share: branch 2 at q = (0, 0, 1/5), ×2, 26 cm⁻¹, 3.8 km/s, 62 ps, 5.1%; branch 3 at q = (1/9, 0, 0), ×2, 36 cm⁻¹, 6.6 km/s, 25 ps, 4.6%; branch 2 at q = (1/9, 0, 0), ×2, 20 cm⁻¹, 3.8 km/s, 70 ps, 4.1%; branch 2 at q = (0, 1/7, 0), ×2, 26 cm⁻¹, 3.8 km/s, 47 ps, 4.0%; branch 1 at q = (1/9, 1/7, 0), ×4, 33 cm⁻¹, 3.6 km/s, 31 ps, 3.7%; branch 2 at q = (1/9, 0, 1/5), ×4, 30 cm⁻¹, 3.5 km/s, 28 ps, 3.0%; branch 2 at q = (1/9, 1/7, 0), ×4, 33 cm⁻¹, 3.7 km/s, 22 ps, 2.8%; branch 2 at q = (1/9, 1/7, 1/5), ×8, 41 cm⁻¹, 3.6 km/s, 13 ps, 2.7%. The modes nearest Γ also stand for the longer waves that the mesh misses, so their shares, and those of the lowest frequencies, depend on the mesh. The four-phonon rates are sampled at random, so the lifetime and share of a mode that is scattered mostly that way can be far off.", "It would be 21% higher without four-phonon scattering, the same with one isotope of each element, and the same by relaxation times. Tunnelling between modes gives 20% of it, or 0.47 W/(m K), which is left out of the shares of the heat above. Our own correction for the longest sound waves, which phono3py's mesh samples poorly, gives 15% of the conductivity. In grains of 100 nm, whose walls scatter every phonon, it is 1.69 W/(m K), or 73% as much. That includes 0.47 W/(m K) of tunnelling, which was calculated again with the walls' scattering added to the modes' widths. Of the heat in those grains, tunnelling aside, half is carried below 58 cm⁻¹ and nine tenths below 171, and the lowest three branches carry 78%. With tunnelling, the conductivity within such a grain is 1.91 W/(m K) along a, 1.72 along b and 1.44 along c. Tunnelling isn't calculated again for the mean values without four-phonon scattering and with one isotope of each element, but is held at 0.47 W/(m K).", "By the fitted force constants, the lowest optical mode at Γ is 78 cm⁻¹, moving the atoms mostly along a, with 70% of its kinetic energy on Ti and 14% on Cu; and the lowest mode of the waves that double the cell, at q = (0, 1/2, 1/2), is 58 cm⁻¹, moving the atoms mostly along a, with 60% of its kinetic energy on Ti, 28% on S (22% on S1) and 10% on Cu. A mode can be low because its atoms are heavy, so these shares needn't show which atom is held most loosely.", "At 600 K its phonons are strongly damped. Heat then also shifts their frequencies, which is left out, and can change the value by a third or more.", "A separate calculation of its harmonic spectrum, by frozen waves, found no imaginary mode at its own wavevectors."]}, "run_times": {"this_property": ["Drawing of randomly displaced supercells: 2 s on 4 vCPUs (Intel Xeon).", "r²SCAN single point, 104 runs: from 13 s (42 atoms, 24 k-points) to 75 s (70 atoms, 50 k-points) on 16 vCPUs (AMD EPYC), summing to 46 min.", "phono3py and FourPhonon, phonon Boltzmann transport with three-phonon scattering and randomly sampled four-phonon processes, after a fit of force constants to given forces (14 atoms, 630 three-phonon q-points): 3.2 min on 16 vCPUs (Intel Xeon).", "Together these used 13 vCPU-hours."]}}